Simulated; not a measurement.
{"material": "Pbcn Mo₂C(010) on Fd-3m YNi₂(110)", "family": "joints between two conductors", "design": {"substrate": "YNi2", "film": "Mo2C", "fit": 1}, "method": "One abrupt interface between two stoichiometric slabs in vacuum, at 0 K, with the film strained to the substrate. Indices are on the axes of each space group's standard setting. Each crystal was relaxed beforehand in r²SCAN+rVV10 in VASP. The learned potential PET-MAD ranked its faces and endings, and with D3 chose the arrangement, and but for magnetic metals and some other magnets set the film's thinning and inner displacements and each slab's far face, which DFT holds as they are. r²SCAN+rVV10 in our DFT code (PAW, 480 eV, dipole correction) relaxed up to 6 Å on each side of the interface, and the same atoms of each slab alone, for up to three pairs of endings. The values are those of the pair with the highest work of separation less the cost of its two cuts, which is the potential's less what the bare slabs gain in DFT.", "check_against_measurements": {"summary": "The works were compared with published values for 30 pairs. The 6 pairs of solid elements, whose values rest on estimated surface energies, were 0.27 J/m² off (root mean square), but the 24 of a metal on a carbide, nitride or boride, mostly measured as liquid drops and then raised by 28% (the median by which the solid metals' calculated surface energies exceed their liquids' measured surface tensions), were 1.3 J/m² too high on average, and their differences hardly beat predicting none (1.15 against 1.26 J/m²). The work functions of 41 faces, nearly all of elements, were 0.31 eV off, and 0.11 eV too low on average. Works between other compounds, and the distance, are unchecked. About a fifth of the library was added after this comparison: most of its magnets, ordered alloys and semimetals, every crystal of over 24 atoms, and those with Pr, Nd or a noble gas.", "properties": {"work of separation": {"bar": "missed, with an error in a change of 1.18 J/m², against a bar of 0.45 and 1.44 for predicting no change", "least_change_taken_as_resolved": "1.45 J/m²"}, "contact potential": {"bar": "missed, with an error in a change of 0.41 eV, against a bar of 0.30 and 0.82 for predicting no change", "least_change_taken_as_resolved": "0.45 eV"}}}, "warnings": ["Nothing tests how far the two crystals would react in time, or whether this interface could be grown. Other faces, endings or oxygen contents can give very different values."], "caution": "Some of these results are doubtful; see the notes after them.", "substrate": {"formula": "YNi2", "space_group": "Fd-3m", "lattice_lengths_A": [7.101, 7.101, 7.101], "face": "(110)", "cells_in_the_ending": 1, "outer_planes_before_relaxing": "Ni₂, Y₂Ni₂ at 1.3 Å, Ni₂ at 2.5 Å", "on_the_relaxed_bare_face": "each element's outermost atom lies at a depth of 0.0 Å for Ni and 0.7 Å for Y", "bare_work_function_eV": 4.06}, "film": {"formula": "Mo2C", "space_group": "Pbcn", "lattice_lengths_A": [4.721, 6.046, 5.207], "face": "(010)", "cells_in_the_ending": 1, "outer_planes_before_relaxing": "Mo₂C, Mo₂C at 1.5 Å", "on_the_relaxed_bare_face": "each element's outermost atom lies at a depth of 0.0 Å for C and 0.3 Å for Mo", "note": "The lattice lengths are the unstrained crystal's, and the bare levels the strained film's.", "bare_work_function_eV": 4.22}, "fit": "3 cells of Mo₂C(010) on 2 of YNi₂(110), with [001] along [1-10], in 71.3 Å² and 132 atoms; the film is strained by +0.3% and −3.6% in the plane and +1.8% along its normal", "values": {"work_of_separation_J_per_m2": 4.27, "shortest_distance_across_A": 1.85, "contact_potential_eV": 0.15}, "standard_errors": {"work_of_separation_J_per_m2": 0.04, "contact_potential_eV": 0.1, "shortest_distance_across_A": 0.02}, "definitions": {"work_of_separation_J_per_m2": "The energy to part the interface into two relaxed slabs, with the film still strained.", "shortest_distance_across_A": "The shortest distance between an atom of the substrate and one of the film.", "contact_potential_eV": "The film's work function less the substrate's, on the bare faces that join.", "standard_errors": "Rough allowances for tied endings, a field in a slab, charge in r²SCAN's bands or a semimetal's gap on the k-mesh. They aren't statistical, and leave out the method's own error."}, "search": ["the learned potential PET-MAD, with D3's dispersion, relaxed 48 placings of 6 pairs of endings, and has a work of separation of 4.40 J/m² for this one", "YNi₂ ends, before relaxing and in one cell of its face, in Ni₂, Y₂Ni₂ at 1.3 Å, Ni₂ at 2.5 Å", "Mo₂C ends, before relaxing and in one cell of its face, in Mo₂C, Mo₂C at 1.5 Å"], "other_endings": ["in the same DFT with Mo₂C ending in another arrangement of the same planes, which ranks 0.04 J/m² behind: contact potential +0.35 eV and work of separation 4.19 J/m², with a bare work function of 4.41 eV for Mo₂C and C–Ni nearest across (its joined cell's furthest atom, of Y, moved 0.85 Å)", "in the same DFT with YNi₂ ending in Ni, Y₂Ni₂ at 1.3 Å, Ni₂ at 2.5 Å (the cut goes through a plane of Ni₂, and leaves it partly filled, with Ni), which ranks 0.42 J/m² behind: contact potential +0.45 eV and work of separation 3.82 J/m², with a bare work function of 3.76 eV for YNi₂ and C–Ni nearest across (its joined cell's furthest atom, of Ni, moved 1.71 Å; less sure, for a rearranged joined cell)", "another pair of endings ties with the first, in this ranking or in the potential's alone, so its values could have come first"], "bonding": "shortest distance across 1.85 Å (C–Ni, the film's atom first); contacts within 1.17 times their covalent radii and 0.7 Å of both atoms' shortest: C–Ni 5.6 per nm² at 1.85–2.05 Å, Mo–Ni 12.6 per nm² at 2.45–3.25 Å, C–Y 1.4 per nm² at 2.51 Å, Mo–Y 8.4 per nm² at 2.92–3.17 Å", "structure": {"cell_A": [[5.021, 0.0, 0.0], [0.0, 14.202, 0.0], [0.0, 0.0, 38.4]], "symbols": "Y Y Ni Ni Ni Ni Y Y Ni Ni Ni Ni Y Y Ni Ni Ni Ni Y Y Ni Ni Ni Ni Y Y Ni Ni Ni Ni Y Y Ni Ni Ni Ni Y Y Ni Ni Ni Ni Y Y Ni Ni Ni Ni Y Y Ni Ni Ni Ni Y Y Ni Ni Ni Ni C Mo Mo Mo Mo C C Mo Mo Mo Mo C C Mo Mo Mo Mo C C Mo Mo Mo Mo C C Mo Mo Mo Mo C C Mo Mo Mo Mo C C Mo Mo Mo Mo C C Mo Mo Mo Mo C C Mo Mo Mo Mo C C Mo Mo Mo Mo C C Mo Mo Mo Mo C C Mo Mo Mo Mo C", "substrate_atoms": 60, "positions_from_the_learned_potential_A": [[0.01, 2.0, 7.47], [2.52, 13.98, 7.47], [3.76, 4.43, 7.88], [1.25, 4.44, 7.88], [2.51, 2.56, 8.76], [5.02, 6.32, 8.76], [2.51, 5.34, 10.14], [0.0, 3.53, 10.14], [1.25, 0.89, 10.0], [3.77, 0.89, 10.0], [0.0, 6.24, 11.33], [2.51, 2.63, 11.33], [0.0, 1.78, 12.58], [2.51, 7.1, 12.58], [3.77, 4.44, 12.58], [1.26, 4.44, 12.58], [2.51, 2.62, 13.87], [0.0, 6.19, 13.78], [2.53, 5.27, 14.97], [0.0, 3.42, 15.12], [1.26, 0.89, 15.26], [3.77, 0.89, 15.23], [0.01, 6.33, 16.21], [2.56, 2.68, 16.45], [0.12, 2.31, 18.13], [2.51, 14.14, 18.01], [3.85, 4.62, 17.53], [1.24, 4.64, 17.23], [2.2, 4.96, 19.21], [0.33, 6.77, 18.89], [0.01, 9.1, 7.47], [2.52, 6.88, 7.47], [3.76, 11.53, 7.88], [1.25, 11.54, 7.88], [2.51, 9.66, 8.76], [5.02, 13.42, 8.76], [2.51, 12.45, 10.14], [0.0, 10.63, 10.14], [1.25, 7.99, 10.0], [3.77, 7.99, 10.0], [0.0, 13.34, 11.33], [2.51, 9.74, 11.33], [0.0, 8.88, 12.58], [2.51, 14.2, 12.58], [3.77, 11.54, 12.58], [1.26, 11.54, 12.58], [2.51, 9.8, 13.78], [0.0, 13.36, 13.88], [2.51, 12.54, 15.2], [5.01, 10.74, 14.99], [1.25, 8.0, 14.96], [3.77, 8.01, 14.95], [4.99, 13.29, 16.48], [2.51, 9.71, 16.2], [5.01, 9.0, 17.46], [2.61, 7.11, 17.4], [3.63, 11.37, 17.58], [1.28, 11.38, 17.41], [2.39, 9.64, 18.88], [0.04, 12.4, 18.99], [3.72, 6.09, 30.93], [0.21, 7.35, 30.57], [2.22, 4.82, 30.57], [4.57, 4.83, 29.32], [2.88, 7.34, 29.32], [1.21, 6.09, 29.34], [3.72, 3.72, 27.72], [2.04, 4.93, 27.73], [0.38, 7.24, 27.73], [2.89, 7.25, 26.22], [4.55, 4.93, 26.23], [1.21, 3.72, 26.23], [3.71, 6.1, 24.66], [0.37, 7.3, 24.65], [2.04, 4.89, 24.67], [4.53, 4.9, 23.16], [2.89, 7.3, 23.12], [1.19, 6.12, 23.15], [3.69, 3.67, 21.61], [2.0, 4.87, 21.7], [0.43, 7.26, 21.54], [2.85, 7.21, 20.3], [4.56, 4.85, 20.15], [1.14, 3.64, 20.03], [3.72, 10.82, 30.93], [0.21, 12.08, 30.57], [2.22, 9.56, 30.57], [4.57, 9.57, 29.32], [2.88, 12.08, 29.32], [1.21, 10.82, 29.34], [3.72, 8.45, 27.72], [2.04, 9.67, 27.73], [0.38, 11.98, 27.73], [2.89, 11.98, 26.22], [4.55, 9.66, 26.23], [1.21, 8.46, 26.23], [3.73, 10.81, 24.67], [0.39, 12.02, 24.66], [2.06, 9.61, 24.67], [4.59, 9.6, 23.17], [2.9, 12.02, 23.18], [1.24, 10.81, 23.15], [3.8, 8.52, 21.57], [2.09, 9.69, 21.55], [0.36, 11.98, 21.62], [2.77, 11.91, 20.13], [4.75, 9.81, 20.25], [1.2, 8.38, 19.74], [3.72, 1.35, 30.93], [0.21, 2.62, 30.57], [2.22, 0.09, 30.57], [4.57, 0.1, 29.32], [2.88, 2.61, 29.32], [1.21, 1.35, 29.34], [3.72, 13.18, 27.72], [2.04, 0.2, 27.73], [0.38, 2.51, 27.73], [2.89, 2.52, 26.22], [4.55, 0.2, 26.23], [1.21, 13.19, 26.23], [3.72, 1.35, 24.68], [0.37, 2.57, 24.67], [2.05, 0.13, 24.67], [4.56, 0.13, 23.22], [2.88, 2.55, 23.2], [1.2, 1.35, 23.19], [3.7, 13.16, 21.59], [2.06, 0.2, 21.63], [0.36, 2.49, 21.62], [2.8, 2.46, 20.2], [4.62, 0.28, 20.35], [1.26, 13.26, 20.07]], "relaxed_positions_A": [[0.01, 2.0, 7.47], [2.52, 13.98, 7.47], [3.76, 4.43, 7.88], [1.25, 4.44, 7.88], [2.51, 2.56, 8.76], [5.02, 6.32, 8.76], [2.51, 5.34, 10.14], [0.0, 3.53, 10.14], [1.25, 0.89, 10.0], [3.77, 0.89, 10.0], [0.0, 6.24, 11.33], [2.51, 2.63, 11.33], [0.0, 1.78, 12.58], [2.51, 7.1, 12.58], [3.77, 4.44, 12.58], [1.26, 4.44, 12.58], [2.51, 2.6, 13.88], [0.0, 6.2, 13.8], [2.53, 5.27, 14.96], [-0.0, 3.39, 15.16], [1.27, 0.89, 15.28], [3.78, 0.89, 15.25], [0.01, 6.33, 16.22], [2.57, 2.7, 16.47], [0.14, 2.31, 18.18], [2.54, 14.11, 18.05], [3.88, 4.67, 17.6], [1.27, 4.64, 17.22], [2.17, 4.94, 19.22], [0.27, 6.78, 18.92], [0.01, 9.1, 7.47], [2.52, 6.88, 7.47], [3.76, 11.53, 7.88], [1.25, 11.54, 7.88], [2.51, 9.66, 8.76], [5.02, 13.42, 8.76], [2.51, 12.45, 10.14], [0.0, 10.63, 10.14], [1.25, 7.99, 10.0], [3.77, 7.99, 10.0], [0.0, 13.34, 11.33], [2.51, 9.74, 11.33], [0.0, 8.88, 12.58], [2.51, 14.2, 12.58], [3.77, 11.54, 12.58], [1.26, 11.54, 12.58], [2.51, 9.8, 13.79], [0.01, 13.39, 13.89], [2.51, 12.58, 15.21], [5.01, 10.75, 14.98], [1.25, 8.01, 14.97], [3.77, 8.01, 14.96], [5.0, 13.3, 16.48], [2.51, 9.72, 16.2], [5.01, 9.03, 17.47], [2.6, 7.13, 17.41], [3.63, 11.37, 17.58], [1.29, 11.39, 17.38], [2.38, 9.66, 18.89], [0.05, 12.42, 18.96], [3.72, 6.06, 30.96], [0.21, 7.32, 30.6], [2.21, 4.79, 30.6], [4.56, 4.8, 29.35], [2.87, 7.31, 29.35], [1.21, 6.06, 29.37], [3.71, 3.69, 27.76], [2.03, 4.9, 27.76], [0.38, 7.21, 27.76], [2.88, 7.22, 26.25], [4.55, 4.9, 26.26], [1.2, 3.69, 26.26], [3.7, 6.08, 24.69], [0.36, 7.28, 24.7], [2.03, 4.87, 24.72], [4.54, 4.85, 23.23], [2.87, 7.3, 23.17], [1.18, 6.09, 23.18], [3.68, 3.64, 21.66], [2.0, 4.86, 21.71], [0.38, 7.21, 21.57], [2.8, 7.17, 20.32], [4.55, 4.84, 20.22], [1.15, 3.62, 20.08], [3.72, 10.79, 30.96], [0.21, 12.06, 30.6], [2.21, 9.53, 30.6], [4.56, 9.54, 29.35], [2.87, 12.05, 29.35], [1.21, 10.79, 29.37], [3.71, 8.42, 27.76], [2.03, 9.64, 27.76], [0.38, 11.95, 27.76], [2.88, 11.96, 26.25], [4.55, 9.63, 26.26], [1.2, 8.43, 26.26], [3.72, 10.78, 24.69], [0.37, 11.99, 24.71], [2.05, 9.57, 24.7], [4.58, 9.57, 23.19], [2.87, 12.01, 23.22], [1.22, 10.78, 23.18], [3.75, 8.47, 21.61], [2.06, 9.66, 21.58], [0.37, 11.95, 21.64], [2.8, 11.91, 20.21], [4.68, 9.75, 20.29], [1.19, 8.39, 19.78], [3.72, 1.32, 30.96], [0.21, 2.59, 30.6], [2.21, 0.06, 30.6], [4.56, 0.07, 29.35], [2.87, 2.58, 29.35], [1.21, 1.33, 29.37], [3.71, 13.16, 27.76], [2.03, 0.17, 27.76], [0.38, 2.48, 27.76], [2.88, 2.49, 26.25], [4.55, 0.17, 26.26], [1.2, 13.16, 26.26], [3.72, 1.32, 24.71], [0.37, 2.54, 24.72], [2.04, 0.11, 24.72], [4.55, 0.09, 23.26], [2.87, 2.54, 23.25], [1.2, 1.32, 23.22], [3.71, 13.14, 21.64], [2.06, 0.18, 21.66], [0.36, 2.47, 21.67], [2.79, 2.43, 20.25], [4.63, 0.27, 20.41], [1.27, 13.24, 20.09]], "largest_force_eV_per_A": 0.077}, "notes_on_the_results": {"warnings": ["The joined cell has rearranged, moving an atom of Ni in YNi₂ by 2.3 Å, and another search could end elsewhere."]}, "run_times": ["structure search with the learned potential PET-MAD and D3 (132 atoms): 311 s on 16 vCPUs (AMD EPYC).", "r²SCAN+rVV10 relaxation of a slab in our DFT code, 7 runs (60 to 132 atoms): 120 to 681 s each on 16 vCPUs (Intel Xeon).", "r²SCAN+rVV10 single point of a slab in our DFT code, 7 runs (60 to 132 atoms): 44 to 422 s each on 16 vCPUs (AMD EPYC, Intel Xeon)."]}